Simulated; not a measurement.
{"formula": "MgAg2In", "space_group": "Fm-3m", "property": "shifts of the vibrations at Γ with pressure", "method": {"name": "harmonic modes at Γ, from force constants by perturbation theory in r²SCAN, in cells with 2% less and more volume, with the shape and atoms relaxed", "program": "The DFT code, with our own scripts for the modes and their slopes", "known_error": "In our only test on a metal, Sb, the slope was nearly twice the measured one, while in 14 insulators without moments, half of 62 measured slopes, all under 10 cm⁻¹ per GPa, were met within 0.4."}, "notes": ["A Grüneisen parameter is −d ln ν/d ln V, and a slope is that times the frequency over the bulk modulus, both at zero pressure and 0 K.", "In our tests, two codes' Grüneisen parameters differed by up to 0.15 for lines above 170 cm⁻¹, and mostly by up to 0.4 for those from 90 to 150, and none under 90 was compared. For a line near 90 cm⁻¹ that pressure softens fast, they were −5.9 and −4.4.", "In our tests on 20 non-magnetic metals in r²SCAN, 1.5 times the k-points along each axis changed the highest line's Grüneisen parameter by 3% or less in 18, and by 10 and 14% in the other two.", "The k-points can move a metal's low modes far: in our tests a denser mesh raised one by half in one metal, and made a large imaginary one real in another."], "caution": "Some of these results are doubtful; see the notes after them.", "structure": {"cell": {"a": 6.69}, "sites": [["Mg", "4a", 0, 0, 0], ["Ag", "8c", 0.25, 0.25, 0.25], ["In", "4b", 0.5, 0.5, 0.5]], "relaxed_in": "r²SCAN", "starting_structure": "a calculated one from the Materials Project"}, "values": {"highest_mode_slope_cm-1_per_GPa": 5.4, "highest_mode_gruneisen_parameter": 2.11, "least_gruneisen_parameter_of_modes_from_50_cm-1": 2.11, "modes": [{"frequency_cm-1": 85, "symmetry": "T2g", "allowed_in": "Raman", "gruneisen_parameter": 3.1, "slope_cm-1_per_GPa": 3.4, "kinetic_energy_and_motion": "Ag 100%"}, {"frequency_cm-1": 127, "symmetry": "T1u", "allowed_in": "infrared", "gruneisen_parameter": 2.4, "slope_cm-1_per_GPa": 3.8, "kinetic_energy_and_motion": "In 66%, Ag 34%"}, {"frequency_cm-1": 202, "symmetry": "T1u", "allowed_in": "infrared", "gruneisen_parameter": 2.11, "slope_cm-1_per_GPa": 5.4, "kinetic_energy_and_motion": "Mg 93%"}], "bulk_modulus_GPa": 79}, "ground_state": {"method": "r²SCAN", "program": "dft", "energy_above_hull_meV_per_atom": 0, "magnetic_order": "none"}, "notes_on_the_results": {"notes": ["If it's really a metal, free electrons largely hide the infrared lines.", "A separate calculation of its harmonic spectrum, by frozen waves, found no imaginary mode at its own wavevectors."]}, "run_times": {"this_property": ["r²SCAN relaxation in a fixed cell, 3 runs (4 atoms, 14×14×14 k-mesh, 1 step): 10 to 11 s each on 4 vCPUs (AMD EPYC), summing to 32 s.", "r²SCAN DFPT Γ-point phonons with their ground state, 3 runs (4 atoms, 14×14×14 k-mesh): 2.1 to 2.3 min each on 16 vCPUs (AMD EPYC), summing to 6.5 min.", "Together these used 1.8 vCPU-hours."]}}